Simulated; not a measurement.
{"fragment": "SiHCl3", "formula": "SiHCl3", "covered_by": "N(CH3)2*, 5 in the cell, or 4.0 a nm²", "face": "tetragonal MoSi₂(112)", "about": "Part of a network of reactions for the thermal atomic layer deposition of MoSi2 on itself. The slab was cut from the crystal at rev-vdW-DF2's lattice (a = 3.215, c = 7.867 Å), and is 8.3 Å thick, with its lowest 57% of atoms held and Si outermost. In rev-vdW-DF2 it had the lowest surface energy of 19 endings of 9 low-index faces that aren't polar, each in its smallest cell, at chemical potentials midway between those of the film's equilibria with its two neighbouring solids. In rev-vdW-DF2's tests of this slab with Cl, CO and an adatom, a finer k-mesh than the energies' moved an energy of adsorption by up to 0.02 eV (1.8%), a wider cell (where the site was the same) by 0.03 eV (2.3%), and more held layers by 0.09 eV (7.4%), where the percentages are of those energies' mean size. Its outer atoms shift off their symmetric places, in patterns that lie within 0.02 eV a cell of one another. The film is taken to be this form of the crystal, though it may grow in another, or be amorphous.", "method": "Plane-wave PAW DFT in our DFT code. rev-vdW-DF2 made the structures and vibrations, from starts that learned potentials proposed, and r²SCAN+rVV10, optB88-vdW and RPBE are single points on those structures. optB88-vdW is close kin to rev-vdW-DF2, so their agreement shows little. RPBE has no dispersion, so it binds large fragments too weakly, to the slab and to each other. A star marks what is adsorbed. Energies are electronic, with no zero-point energy unless they say so. PET-MAD ran with D3 dispersion. The slab is Mo24Si60, with its lowest 48 atoms held, in a cell of 1.24 nm² by 27.5 Å, with a dipole correction. Its k-mesh is 2×2 shifted for structures and 3×3 for energies, which are extrapolated from a Gaussian smearing of 0.2 eV. Each energy had a search for lower electronic states. rev-vdW-DF2's also tested for a magnet, and the other methods have spin only where it found one. In a bond or a structure the slab's atoms are marked (s) and the layer's (l), and z is from the slab's highest atom under the layer alone. Atoms count as bonded within 1.22 times the sum of their covalent radii plus 0.1 Å, and hollows of different stacking aren't told apart. Wavenumbers are with the slab held still, so by the reduced mass the stretch of a bond to one of its atoms is too low, by up to about half where that atom is much the lighter. The layer is held still too, so the stretch of a heavy atom's bond to one of its light atoms can be several times too low. The layer's copies are spectators, and whatever the equation names is added to them. Every structure has that same count, which stay whole on the slab but are arranged anew, and its energy is taken against the layer alone, as its own search arranged it, which needn't be the lowest way. What is added can squeeze the spectators into the rest of a small cell, which can cost more than on a wide face at this coverage. Only a metal atom that is added, bare or in a complex, may bond to spectators, and not if one of its ligands is their like. Any other bond to one counts as another species, and so as another step. Whether such a layer would form, or last at a process's temperature, isn't tested here.", "the_layer_alone_in_rev-vdW-DF2": {"copies_by_their_bonds": {"N to 1 Si": 5}}, "known_errors": ["Against 9 binding energies of H, O and small molecules on Ru, Rh and Ir, derived from measurements, the mean absolute error was 0.33 eV (29% of the mean size) in rev-vdW-DF2, 0.49 (43%) in r²SCAN+rVV10, 0.33 (29%) in optB88-vdW and 0.29 (25%) in RPBE. In rev-vdW-DF2, all of them were too strong. RPBE's error is mostly that of NH₃ and two alkanes, which it binds too weakly or not at all. In rev-vdW-DF2, 7 differences between them of over 0.2 eV (0.61 on average) were 25% off, and 100% had the right sign. So rev-vdW-DF2 missed our pass mark (0.2 eV and 25%, with differences under 50% off and 85% right in sign). Trends between faces are barely tested. No measured case had a halogen, a precursor or a large ligand, or was on Mo or a compound.", "That check is of clean faces. Among spectators only two values were checked, water's binding among O on Ru and CO's barrier to burning among O on Rh (with 0.44 of a layer, against the measured 0.5), and the mean absolute error was 0.18 eV (20% of the mean size) in rev-vdW-DF2, 0.33 (37%) in r²SCAN+rVV10, 0.18 (21%) in optB88-vdW and 0.27 (30%) in RPBE. These are too few for a pass.", "A lower arrangement may exist. A fragment that is no step's reactant has seldom had such a start.", "Of 161 random states and tops on covered faces, a search twice as long from another seed found one lower by over 0.1 eV for 29 (18%), by 1.12 eV at most, and only a higher one for 25. It found one for 1 of the 2 that had none.", "In 14 random cases with no spin in the narrower cells, VASP's r²SCAN+rVV10 gave the saddles' heights over their two ends within 0.008 eV of this program's on average (1.0% of their mean size), and 0.04 eV at worst."], "search": "The learned potential PET-MAD relaxed 56 starts, and then 32 changes to the lowest. The starts brought the free molecule down onto the layer or into a hole in it, or took its poses from the clean face, so a lower form may lie behind a barrier. Another learned potential relaxed the lowest again. DFT relaxed 5 of the proposed structures.", "reaction": "SiHCl3(g) → SiHCl3*", "its_energy_eV": {"covered": {"rev-vdW-DF2": -0.31, "r²SCAN+rVV10": -0.34, "optB88-vdW": -0.44, "RPBE": 0.2, "range": "0.64 eV, 198% of their mean size (0.13 eV without RPBE)", "signs": "differ, but only by RPBE's"}, "clean": {"rev-vdW-DF2": -0.4, "r²SCAN+rVV10": -0.41, "optB88-vdW": -0.5, "RPBE": 0.22}}, "rise_from_the_clean_face_eV": {"rev-vdW-DF2": 0.09, "r²SCAN+rVV10": 0.07, "optB88-vdW": 0.06, "RPBE": -0.03, "range": "0.12 eV, of values near zero (0.03 eV without RPBE)", "signs": "too near zero to tell"}, "in_rev-vdW-DF2": {"bonded": "it lies clear of the slab", "bonded_on_the_clean_face": "no bond to the slab", "bonds_to_the_slab_Å": "none, and the nearest contact is 4.24 Å", "own_bonds_Å": {"Cl1–Si2": 2.05, "Si2–H3": 1.48, "Si2–Cl4": 2.05, "Si2–Cl5": 2.04}, "bader_charge_e": -0.01, "bader_charges_e": {"Cl1": -0.73, "Si2": 2.8, "H3": -0.62, "Cl4": -0.73, "Cl5": -0.73}, "work_function_eV": {"the_layer_alone": 3.76, "with_it": 3.87}, "wavenumbers_cm-1": "15 19 24 28 37 44 166 168 237 467 565 571 766 773 2236", "to_the_nearest_spectators_Å": ["Cl1–H(l) 2.92", "Si2–H(l) 3.20", "Cl1–C(l) 3.57"], "structure_Å": "Cl1 0.00 0.00 4.02; Si2 0.94 -1.03 5.52; H3 2.35 -1.27 5.15; Cl4 -0.01 -2.82 5.82; Cl5 0.86 0.08 7.24; H(l) -1.31 1.86 2.19; H(l) 1.28 -2.47 2.68; C(l) -2.10 -2.43 2.46"}, "run_times": ["a search for a fragment's layers with the learned potential PET-MAD (165 atoms): 3,953 s on 16 vCPUs (AMD EPYC).", "anneals by molecular dynamics, and relaxations with a learned potential, and not DFT (129 atoms): 100 s on one shared H100.", "relaxations with a learned potential, and not DFT, 2 runs (129 to 134 atoms): 2 s each on one shared H100.", "rev-vdW-DF2 relaxation of a slab in our DFT code, 9 runs (129 to 134 atoms): 160 to 911 s each on 16 vCPUs (AMD EPYC, Intel Xeon).", "rev-vdW-DF2 single point on a slab in our DFT code, with a search for lower electronic states, 4 runs (129 to 134 atoms): 46 to 996 s each on 16 vCPUs (AMD EPYC, Intel Xeon).", "a search for a fragment's poses with the learned potential PET-MAD (89 atoms): 430 s on 16 vCPUs (AMD EPYC).", "a search for a fragment's poses among spectators with the learned potential PET-MAD (134 atoms): 528 s on 16 vCPUs (AMD EPYC).", "r²SCAN+rVV10 single point on a slab in our DFT code, with a search for lower electronic states, 2 runs (129 to 134 atoms): 141 to 551 s each on 16 vCPUs (AMD EPYC, Intel Xeon).", "optB88-vdW single point on a slab in our DFT code, with a search for lower electronic states, 2 runs (129 to 134 atoms): 109 to 152 s each on 16 vCPUs (AMD EPYC, Intel Xeon).", "RPBE single point on a slab in our DFT code, with a search for lower electronic states, 2 runs (129 to 134 atoms): 55 to 57 s each on 16 vCPUs (AMD EPYC, Intel Xeon).", "rev-vdW-DF2 force constants of an adsorbate by finite differences in our DFT code (134 atoms): 1,025 s on 16 vCPUs (Intel Xeon)."]}